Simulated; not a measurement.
{"formula": "NbWMo2", "space_group": "Fm-3m", "property": "Bader charges", "method": {"name": "r²SCAN, with Bader's analysis of the density", "program": "our DFT code", "known_error": "In our tests on over 100 crystals, our DFT code's and VASP's mean charges of an element differed by 0.01 e in the median, and by about 0.3 e at most, in perchlorates, where our DFT code's match a calculation with all the electrons."}, "notes": ["A Bader charge is not an oxidation state: in a salt it's usually smaller, and in an alloy it also counts how the atoms share the space.", "Our own script averages the atoms' charges, and gives any maximum of the density on a bond between two like atoms of a non-metal or metalloid to those atoms.", "Electrons between the atoms, as in an electride, count as an atom's unless the density has a maximum there.", "The values leave out spin–orbit coupling."], "structure": {"cell": {"a": 6.373}, "sites": [["Nb", "4a", 0, 0, 0], ["W", "4b", 0.5, 0.5, 0.5], ["Mo", "8c", 0.25, 0.25, 0.25]], "relaxed_in": "r²SCAN", "starting_structure": "a calculated one from the Open Quantum Materials Database"}, "values": {"mean_charges_e": {"Nb": 0.75, "W": -0.31, "Mo": -0.22}, "mean_basin_volumes_Å3": {"Nb": 14.0, "W": 17.9, "Mo": 16.4}}, "ground_state": {"method": "r²SCAN", "program": "our DFT code", "energy_above_hull_meV_per_atom": 0, "magnetic_order": "none"}, "run_times": {"this_property": ["Our DFT code, r²SCAN single point with Bader charges (4 atoms, 15×15×15 k-mesh): 17 s on 4 vCPUs (AMD EPYC)."]}}